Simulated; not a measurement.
{"formula": "AgCuO2", "space_group": "P6_3/mmc", "property": "magnetic ground state among collinear orders", "method": {"name": "r²SCAN+U (U = 3 eV on Cu)", "program": "dft", "known_error": "It can choose the wrong order, or give one to a crystal that really has none, and on three antiferromagnets of divalent Cu in our tests, r²SCAN with a U made the strongest coupling 1.3 to 1.9 times the measured one. Its competing phases and elements may have used any of our builds. Put on one zero, their energies agreed within 0.13 meV per atom in nine of ten, but about one magnetic run in fifty ended in another state."}, "notes": ["The moments are spins alone, and a site's is that within a sphere whose radius is about 0.4 of its atom's shortest bond.", "A real form can lie above another if it is made at high pressure or temperature. DFT can also misrank two forms, as r²SCAN puts rutile above anatase, and hcp Co above bcc.", "In our tests on ten oxides and oxychlorides of divalent Cu, the gap in r²SCAN with a U missed measured ones by 0.4 eV on average, and was from 1.0 too narrow to 0.4 too wide.", "Where Cu is beyond divalent, the gap and the moments can be false: r²SCAN with a U gave both to LaCuO₃, whose films are paramagnetic metals (Wang et al., arXiv:2504.07369, 2025)."], "caution": "Some of these results are doubtful; see the notes after them.", "values": {"magnetic_order": "antiferromagnetic", "kind_of_order_is_decided_in_this_method": true, "net_moment_μB_per_formula_unit": 0.0, "site_moments_μB": {"Cu": [0.96, -0.96], "O": [0.45, -0.45]}, "list_of_orders": [{"order": "the ground state's order (spins opposed in none of the Cu–Cu pairs at 2.96 Å and all at 6.16 Å)", "energy_meV_per_magnetic_atom": -8.4}, {"order": "spins opposed in none of the Cu–Cu pairs at 2.96 Å and half at 6.16 Å", "energy_meV_per_magnetic_atom": -3.4}, {"order": "parallel spins", "energy_meV_per_magnetic_atom": 0}, {"order": "spins opposed in 1/3 of the Cu–Cu pairs at 2.96 Å and all at 6.16 Å", "energy_meV_per_magnetic_atom": 0.1}]}, "structure": {"cell": {"a": 2.965, "c": 12.305}, "sites": [["Ag", "2c", "1/3", "2/3", 0.25], ["Cu", "2a", 0, 0, 0], ["O", "4f", "1/3", "2/3", 0.0825]], "relaxed_in": "r²SCAN+U (U = 3 eV on Cu)", "starting_structure": "a calculated one from the Alexandria database"}, "ground_state": {"method": "r²SCAN+U", "program": "dft", "energy_above_hull_meV_per_atom": 25}, "notes_on_the_results": {"notes": ["By their coarse meshes of k-points, the list's energies can be several meV off.", "Another structure of this formula, one from the Materials Project in space group P2/m, lies 7 meV per atom below the crystal.", "Spins are parallel out to 5.93 Å, and opposed in all of the Cu–Cu pairs at 6.15 Å and in all at 6.83 Å. The spins form alternating (001) layers, 6.2 Å apart.", "This is the lowest state found from 11 collinear starts. The list's distances and energies, per Cu, are from rougher runs with fewer k-points, on the structure relaxed from parallel spins. With the two compared states relaxed and with the full k-points, this state lies 9.0 meV per Cu below parallel spins. The list leaves out further states, from +1.4 up. In the list, the states at −3.4 and 0 are metals.", "By our own fit to the orders' energies, the couplings compete. So a non-collinear order, which this search leaves out, may be lower.", "The electrons with a U may settle in several states, and this is the lowest that a search found in this cell."]}}